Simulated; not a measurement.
{"formula": "Ni7SbAs2", "space_group": "I4/mmm", "property": "optical response and colour of a metal", "method": {"name": "r²SCAN", "program": "dft", "known_error": "In our tests on 21 metals, its reflectance near 633 nm missed the measured one by 4 percentage points in the median, but by 19 to 28 in copper, TiN and AuAl₂, and in an earlier test by 38 in VN."}, "notes": ["The spectrum is that of independent particles, without local fields or spin–orbit coupling. The free electrons' damping isn't calculated, but taken as 0.1 eV. The transitions between bands are smeared by 0.1 eV, and their lifetimes, which would smooth peaks and dips, are left out.", "A reflectance is a flat surface's at normal incidence, and the colour is that of its mirror reflection in daylight. They and ε are means over polarisations. The film is free-standing and has that mean ε, and the sunlight is AM1.5G. The sphere is far smaller than the wavelength, and a value for a range is a mean over photon energy. The dip is the lowest clear local minimum from 390 to 750 nm, and its place is only rough.", "The lowest plasmon is taken as the first energy at which ε₁ rises through zero with an ε₂ under 2, or under 5 if that zero is sharp. The strongest peak of energy loss can lie far higher. Over 8 eV ε₁ often grazes zero, so the plasmon can be many eV wide, and another zero could have counted. Its energy hasn't been tested against measurement."], "structure": {"cell": {"a": 3.801, "c": 17.921}, "sites": [["Ni", "2a", 0, 0, 0], ["Ni", "4d", 0, 0.5, 0.25], ["Ni", "8g", 0, 0.5, 0.0987], ["Sb", "2b", 0, 0, 0.5], ["As", "4e", 0, 0, 0.173]], "relaxed_in": "r²SCAN", "starting_structure": "a calculated one from the Alexandria database"}, "values": {"unscreened_plasma_energy_of_free_electrons_eV": 4.31, "least_unscreened_plasma_energy_over_polarisations_eV": 2.66, "polarisation_of_plasmon_and_onset": "across c", "lowest_plasmon_eV": 20.11, "interband_onset_eV": null, "reflectance_percent": {"450 nm": 39, "550 nm": 54, "633 nm": 57, "650 nm": 57}, "permittivity_at_633_nm": {"ε1": -5.1, "ε2": 16}, "dip_in_reflectance": {"wavelength_nm": 420, "reflectance_percent": 36}, "interband_ε2": {"0.5 eV": 68, "0.75 eV": 46, "1 eV": 30, "1.25 eV": 26, "1.5 eV": 21, "2 eV": 16, "3 eV": 9.2, "5 eV": 7.0}, "plasmonic_quality_−ε1/ε2_at_633_nm": 0.31, "colour_CIELAB": {"L*": 78, "a*": -2, "b*": 15, "C*": 15}, "sunlight_absorbed_by_an_opaque_piece_percent": 40, "daylight_through_a_10_nm_film_percent": 33, "width_of_hyperbolic_range_eV": 0.0, "absorption_of_a_small_sphere_in_water_um2_per_um3": {"400 to 700 nm": 22, "700 to 1350 nm": 6.0}, "mean_interband_ε2_from_800_to_2500_nm": 37}, "ground_state": {"method": "r²SCAN", "program": "dft", "energy_above_hull_meV_per_atom": 20, "magnetic_order": "none"}, "notes_on_the_results": {"notes": ["The free electrons' plasma energy is 4.31 eV (4.9 across c and 2.7 along c). The plasmon is given for light polarised across c, where the crystal conducts best. That polarisation's ε₁ first rises through zero at 2.68 eV, but with an ε₂ of 8.8 that is too damped to count as a plasmon. The lowest zero that is sharp, or has little loss, is the plasmon at 20.11 eV.", "Up to 8 eV, the mean ε₂ of the transitions between bands has local peaks of 12 at 3.4 eV and 7.6 at 5.9 eV. For light polarised across c, the ε₂ of the transitions between bands is already over 1 at 0.3 eV, the lowest energy that is looked at, so no onset is given. A clear window, in which it stays under 1 just above the plasmon, is looked for only where the plasmon lies under 5 eV.", "At 633 nm, depending on the polarisation, it reflects 55% across c and 63% along c, a contrast of 8 points.", "Between 0.5 and 5 eV, a small sphere of it in water absorbs with its most prominent peak at 2.60 eV, where its cross-section for each volume is 30 μm² per μm³ and ε is −1.6 + 8.3i for the polarisation that absorbs most. By 5 eV that cross-section has risen further, to 50. The sphere's plasmon needs ε₁ near −3.5 and a small ε₂.", "From 4.05 eV to 4.51 eV, ε₁ is negative for one polarisation and positive for another, and that is the widest of several such stretches. But to count as hyperbolic it has to be larger in size than ε₂ in both, and no such range is 0.05 eV wide. Within that stretch it comes nearest at 4.20 eV, where ε is 0.90 + 7.0i across c and −1.5 + 6.9i along c."]}, "run_times": {"this_property": ["r²SCAN single point with independent-particle optics (10 atoms, 512 k-points, 167 bands, k·p interpolation between the k-points): 1.7 min on 4 vCPUs (AMD EPYC)."]}}